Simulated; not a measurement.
{"formula": "SrPdBr4", "space_group": "I-4m2", "property": "effective masses", "method": {"name": "r²SCAN+rVV10 without spin–orbit coupling or phonons, as the bare bands' conductivity masses, averaged over each edge's carriers at 300 K", "program": "The DFT code and BoltzTraP2 26.3.1"}, "notes": ["A carrier's mass is the harmonic mean over directions.", "The distance to the next band is the least at one k-point, among the states within 0.1 eV of the edge.", "Spin–orbit coupling splits a degenerate valence top, and can make the holes' density-of-states mass lighter.", "Coordinates of k are in the reciprocal axes of the conventional cell.", "The remaining notes are on the crystal's structure and ground state.", "In our tests on compounds of Rh, Ir, Pd, Pt or Au with oxygen or a halogen, the gap in r²SCAN+rVV10 was typically 30 to 50% narrower than HSE06's, which may itself be too wide."], "caution": "Some of these results are doubtful; see the notes after them.", "structure": {"cell": {"a": 7.159, "c": 7.584}, "sites": [["Sr", "2a", 0, 0, 0], ["Pd", "2c", 0, 0.5, 0.25], ["Br", "8h", 0.2416, 0.7416, 0.25]], "relaxed_in": "r²SCAN+rVV10", "starting_structure": "a calculated one from the Alexandria database"}, "values": {"electron_mass_mₑ": 0.73, "electron_masses_by_direction_mₑ": {"in the ab plane": 0.5, "along c": 10}, "electron_density_of_states_mass_mₑ": 1.8, "effective_density_of_conduction_states_at_300_K_per_cm3": 6.1e+19, "conduction_bottom_at": "zone-boundary point k = (0.5, 0.5, 0.5)", "distance_to_the_next_conduction_band_eV": 4.0, "hole_mass_mₑ": 2.3, "hole_masses_by_direction_mₑ": {"in the ab plane": 8.7, "along c": 0.92}, "hole_density_of_states_mass_mₑ": 7.8, "effective_density_of_valence_states_at_300_K_per_cm3": 5.5e+20, "valence_top_at": "zone-boundary point k = (0, 0, 1)", "distance_to_the_next_valence_band_eV": 0.0}, "ground_state": {"method": "r²SCAN+rVV10", "program": "dft", "energy_above_hull_meV_per_atom": 78, "magnetic_order": "none"}, "notes_on_the_results": {"notes": ["Two bands meet at the valence top, to within 5 meV.", "The gap of these bands, 1.14 eV, is well under HSE06's with spin–orbit coupling, 2.15, so their edges may be other states than the real ones, or have other shapes."], "on_the_method": {"known_error": "These bands' gap is far from HSE06's, which our tests don't cover, and a light band's mass can then be off by a factor of two or more."}}, "run_times": {"this_property": ["r²SCAN+rVV10 single point with band energies, 2 runs (6 atoms, 75 k-points): 16 s (bands at 30 k-points) and 23 s (bands at 36 k-points) on 4 vCPUs (Intel Xeon).", "r²SCAN+rVV10 single point with band energies, 4 runs (6 atoms, 75 k-points): from 12 s (bands at 191 k-points) to 23 s (bands at 320 k-points) on 16 vCPUs (Intel Xeon), summing to 64 s.", "BoltzTraP2, band interpolation and Boltzmann transport (6 atoms, 4 bands, 471 irreducible k-points): 17 s on 4 vCPUs (AMD EPYC).", "Together these used 21 vCPU-minutes."]}}